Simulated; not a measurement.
{"formula": "MgSn(BO3)2", "space_group": "R-3", "property": "effective masses", "method": {"name": "r²SCAN without spin–orbit coupling or phonons, as the bare bands' conductivity masses, averaged over each edge's carriers at 300 K", "program": "The DFT code and BoltzTraP2 26.3.1"}, "notes": ["A carrier's mass is the harmonic mean over directions.", "The distance to the next band is the least at one k-point, among the states within 0.1 eV of the edge.", "Coordinates of k are in the reciprocal axes of the conventional cell.", "The remaining notes are on the crystal's structure and ground state.", "The gap in r²SCAN is typically 20 to 30% too narrow, by our tests."], "caution": "Some of these results are doubtful; see the notes after them.", "structure": {"cell": {"a": 4.715, "c": 14.935}, "sites": [["Mg", "3a", 0, 0, 0], ["Sn", "3b", 0, 0, 0.5], ["B", "6c", 0, 0, 0.248], ["O", "18f", 0.0023, 0.2931, 0.2485]], "relaxed_in": "r²SCAN", "starting_structure": "a calculated one from the Materials Project"}, "values": {"electron_mass_mₑ": 0.72, "electron_masses_by_direction_mₑ": {"in the ab plane": 0.58, "along c": 1.4}, "electron_density_of_states_mass_mₑ": 0.75, "effective_density_of_conduction_states_at_300_K_per_cm3": 1.6e+19, "conduction_bottom_at": "Γ", "distance_to_the_next_conduction_band_eV": 2.7, "hole_mass_mₑ": 3.4, "hole_masses_by_direction_mₑ": {"in the ab plane": 2.5, "along c": 12}, "hole_density_of_states_mass_mₑ": 13, "effective_density_of_valence_states_at_300_K_per_cm3": 1.1e+21, "valence_top_at": "near k = (0.33, 0.24, 0.02)", "distance_to_the_next_valence_band_eV": 0.0}, "ground_state": {"method": "r²SCAN", "program": "dft", "energy_above_hull_meV_per_atom": 0, "magnetic_order": "none"}, "notes_on_the_results": {"on_the_method": {"known_error": "We have no test on bands as narrow as its holes', whose masses depend strongly on the functional, and whose real carriers often hop as small polarons, while in our tests the electrons' masses of 12 semiconductors were 8% off HSE06's."}}, "run_times": {"this_property": ["r²SCAN single point with band energies, 2 runs (10 atoms, 100 k-points): 3 s (bands at 1 k-point) and 6 s (bands at 114 k-points) on 4 vCPUs (AMD EPYC).", "r²SCAN single point with band energies, 4 runs (10 atoms, 100 k-points): from 4 s (bands at 295 k-points) to 5 s (bands at 320 k-points) on 16 vCPUs (AMD EPYC), summing to 18 s.", "BoltzTraP2, band interpolation and Boltzmann transport (10 atoms, 4 bands, 633 irreducible k-points): 14 s on 4 vCPUs (AMD EPYC).", "Together these used 6.3 vCPU-minutes."]}}